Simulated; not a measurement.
{"formula": "TiTaO4", "space_group": "Cmm2", "property": "dielectric response", "method": {"name": "r²SCAN+U (U = 1.4 eV on Ti) finite displacements for the vibrations and the Born charges, by forces and Berry phases, and HSE06 perturbation theory for the electronic permittivity, at 0 K, in its magnetic order and averaged over that order's domains", "program": "dft", "known_error": "In our tests of this method on magnetic insulators in which HSE06 gave a value, most of them with a U, the electronic permittivity was typically 5% from the measured one (12 crystals, whose mean errors reached 10%), and the static one typically 7% (15, many measured at room temperature, whose mean errors reached 21%)."}, "notes": ["Perturbation theory here doesn't take r²SCAN with spin, so the electronic permittivity is HSE06's, on the same structure.", "The indices and the reflectance, at normal incidence, hold well below the gap and above the vibrations, and the polarisability is by Clausius and Mossotti's relation. A single permittivity is a mean over directions, and the single index and the reflectance follow from the mean electronic permittivity. The principal indices are listed lowest first, and the birefringence is their spread.", "Tensors have x along a and y in the plane of a and b, and a Born tensor is that of the atom at its site's listed position, with a row for each direction of the field. An element's sites are numbered in the structure's order.", "The listed frequencies are harmonic, at Γ and transverse, with each degenerate set given once, and a negative one is imaginary. Stability away from Γ wasn't calculated.", "The values leave out spin–orbit coupling.", "The remaining notes are on the crystal's structure and ground state.", "r²SCAN+U can choose the wrong magnetic order, or give one to a crystal that really has none.", "A U can give moments to a compound with one d electron that really has none, as it does the metal SrVO₃, and VO₂, whose ions really pair."], "caution": "Some of these results are doubtful; see the notes after them.", "values": {"static_permittivity": null, "electronic_permittivity": 5.26, "ionic_permittivity": null, "refractive_index": 2.29, "principal_refractive_indices": [2.145, 2.356, 2.371], "birefringence": 0.226, "reflectance_below_the_gap": 0.154, "electronic_polarisability_Å3_per_formula_unit": 9.6, "static_permittivity_tensor": null, "electronic_permittivity_tensor": [[5.62, 0, 0], [0, 4.6, 0], [0, 0, 5.55]], "born_charges_e": [{"site": "Ti1", "mean": 4.48, "tensor": [[4.8, 0, 0], [0, 4.04, 0], [0, 0, 4.58]]}, {"site": "Ti2", "mean": 3.8, "tensor": [[2.65, 0, 0], [0, 5.46, 0], [0, 0, 3.27]]}, {"site": "Ti3", "mean": 3.87, "tensor": [[5.58, 0, 0], [0, 2.64, 0], [0, 0, 3.4]]}, {"site": "Ta1", "mean": 7.91, "tensor": [[7.89, 0, 0], [0, 7.7, 0], [0, 0, 8.14]]}, {"site": "Ta2", "mean": 7.85, "tensor": [[10.57, 0, 0], [0, 5.23, 0], [0, 0, 7.76]]}, {"site": "Ta3", "mean": 6.81, "tensor": [[6.12, 0, 0], [0, 6.05, 0], [0, 0, 8.27]]}, {"site": "O1", "mean": -2.74, "tensor": [[-3.89, 0, -1.91], [0, -1.28, 0], [-0.58, 0, -3.04]]}, {"site": "O2", "mean": -2.82, "tensor": [[-4.12, 0, 0.81], [0, -1.27, 0], [0.36, 0, -3.07]]}, {"site": "O3", "mean": -3.36, "tensor": [[-6.67, 0, -1.3], [0, -1.1, 0], [0.09, 0, -2.31]]}, {"site": "O4", "mean": -2.73, "tensor": [[-1.51, 0, 0], [0, -3.87, 0.57], [0, 0.13, -2.81]]}, {"site": "O5", "mean": -2.94, "tensor": [[-1.29, 0, 0], [0, -4.63, -0.76], [0, -0.32, -2.9]]}, {"site": "O6", "mean": -2.77, "tensor": [[-1.33, 0, 0], [0, -3.41, 0.49], [0, 0.26, -3.59]]}], "infrared_active_frequencies_cm-1": [-580, 54, 76, 126, 141, 150, 204, 206, 217, 225, 238, 248, 256, 271, 282, 286, 303, 305, 310, 311, 314, 330, 332, 405, 411, 414, 425, 441, 442, 450, 480, 490, 494, 499, 533, 576, 581, 589, 596, 618, 657, 686, 744, 789, 849], "permittivity_that_each_adds": null, "other_optical_frequencies_cm-1": [140, 215, 228, 337, 378, 426], "highest_polar_longitudinal_frequency_cm-1": 849}, "structure": {"cell": {"a": 6.649, "b": 6.706, "c": 9.225}, "sites": [["Ti", "2a", 0, 0, 0], ["Ti", "2a", 0, 0, 0.3238], ["Ti", "2b", 0, 0.5, 0.4941], ["Ta", "2a", 0, 0, 0.6552], ["Ta", "2b", 0, 0.5, 0.1708], ["Ta", "2b", 0, 0.5, 0.8311], ["O", "4d", 0.1999, 0, 0.8224], ["O", "4d", 0.2003, 0, 0.5033], ["O", "4d", 0.2051, 0, 0.1549], ["O", "4e", 0, 0.2991, 0.3221], ["O", "4e", 0, 0.2977, 0.6703], ["O", "4e", 0, 0.3103, 0.9923]], "relaxed_in": "r²SCAN+U (U = 1.4 eV on Ti)", "starting_structure": "a guess, made by putting other elements into another crystal's structure, and relaxing or resizing it with learned potentials"}, "ground_state": {"method": "r²SCAN+U", "program": "dft", "energy_above_hull_meV_per_atom": 9, "magnetic_order": "antiferromagnetic", "kind_of_order_is_decided_in_this_method": false}, "notes_on_the_results": {"notes": ["The static permittivity is too unsure to count as a result. A vibration at Γ is imaginary, at 580i cm⁻¹, so in r²SCAN+U the crystal would distort, unless zero-point motion or heat holds it. The ions' response holds only at a minimum. Moving the atoms along the vibration at 580i cm⁻¹ would lower the space group to Cm. From the electrons and the real vibrations alone, the static permittivity would be 47.0 along a, 25.2 along b and 29.9 along c, with a mean of 34.0. That leaves out a polar vibration that came out imaginary or at zero, so a real crystal's value may be far higher for a field along that vibration's dipole.", "The lowest optical vibration's kinetic energy is 87% O, and the highest one's 100% O.", "By site, the lowest vibration's kinetic energy is 60% O3 and 23% O1.", "Where the gap without exact exchange is narrow or closed, as it is here, HSE06's electronic permittivity can be far off.", "For comparison, the crystal was relaxed again and calculated wholly in PBEsol, with a U of 4 eV on Ti. Its volume there is 0.3% larger, and its space group is Cm. Its gap on the k-mesh is then 1.79 eV. That gives a mean electronic permittivity of 5.61 and a static one of 30.4, with the lowest vibration at 55 cm⁻¹. That relaxation, and any run in PBEsol with phonons or Berry phases, count in this record's times, but not in its values.", "The remaining notes are on the crystal's structure and ground state.", "The crystal lies 9 meV per atom above another structure of this formula, one from the Materials Project in space group I4_1md.", "The magnetic order is undecided, since the lowest states are too close to rank with confidence.", "The gap depends on the order: in r²SCAN+U and on the same k-points, another state, with a net moment of 1.0 μB per formula unit, has a gap that is 0.29 eV narrower."]}, "run_times": {"this_property": ["r²SCAN+U finite-difference Γ-point phonons with their ground state (36 atoms, 64 k-points, spin-polarised): 1.8 h on 16 vCPUs (AMD EPYC).", "r²SCAN+U single point with Berry-phase polarisation, 109 runs (36 atoms, 128 k-points, spin-polarised): 94 s to 4.3 min each on 16 vCPUs (AMD EPYC), summing to 5.9 h.", "HSE06 single point (36 atoms, 20 k-points, spin-polarised): 93 min on 16 vCPUs (AMD EPYC).", "HSE06 DFPT permittivity and Born charges with their ground state (36 atoms, 20 k-points, further k-points of its own for the field's response, spin-polarised): 26 min on 32 vCPUs (AMD EPYC).", "PBEsol+U single point, 5 runs (36 atoms, spin-polarised): from 18 s (24 k-points) to 69 s (96 k-points) on 16 vCPUs (AMD EPYC), summing to 2.6 min.", "PBEsol+U search for the lowest filling of the orbitals, 2 runs (36 atoms, spin-polarised, light settings): 3.8 min (8 k-points) and 5.0 min (9 k-points) on 4 vCPUs (AMD EPYC).", "PBEsol+U relaxation, 2 runs (36 atoms, spin-polarised): 48 s (30 k-points, 5 steps) and 81 s (24 k-points, 12 steps) on 16 vCPUs (AMD EPYC).", "PBEsol+U single point with band energies, 2 runs (36 atoms, 96 k-points, spin-polarised): 1.7 min (bands at 101 k-points) and 2.0 min (bands at 82 k-points) on 16 vCPUs (AMD EPYC).", "PBEsol+U DFPT Γ-point phonons, permittivity and Born charges with their ground state (36 atoms, 48 k-points, 64-point k-mesh for the field's response in a reduced basis, spin-polarised): 8.6 h on 16 vCPUs (AMD EPYC).", "Together these used 303 vCPU-hours."]}}